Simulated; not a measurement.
{"formula": "AgAuIn2Se4", "space_group": "I-42m", "property": "plasma frequency and Fermi velocity", "method": {"name": "r²SCAN+rVV10", "program": "The DFT code and BoltzTraP2 26.3.1", "known_error": "In our tests on 28 metals, its plasma frequencies missed the measured ones by 13% in the median and were mostly too high, most of all in the magnets Fe and FeSn, at 1.7 and 2.6 times the measured."}, "notes": ["The remaining notes are on the crystal's structure and ground state.", "r²SCAN+rVV10 puts Cu's and Ag's filled d levels too high, so such a compound's gap is typically 0.6 to 1.1 eV too narrow, and can close."], "caution": "Some of these results are doubtful; see the notes after them.", "values": {"plasma_frequency_eV": null, "rms_fermi_velocity_1e5_m_per_s": null, "resistivity_times_mean_free_path_1e-16_ohm_m2": null}, "structure": {"cell": {"a": 5.95, "c": 12.369}, "sites": [["Ag", "2a", 0, 0, 0], ["Au", "2b", 0, 0, 0.5], ["In", "4d", 0, 0.5, 0.25], ["Se", "8i", 0.2481, 0.2481, 0.3755]], "relaxed_in": "r²SCAN+rVV10", "starting_structure": "a calculated one from the Alexandria database"}, "ground_state": {"method": "r²SCAN+rVV10", "program": "dft", "energy_above_hull_meV_per_atom": 68, "magnetic_order": "none"}, "notes_on_the_results": {"notes": ["BoltzTraP2 interpolated the bands from 4641 irreducible k-points. The sums over the Fermi surface are at 300 K, without spin–orbit coupling. The plasma frequency is Drude's, unscreened. All electrons are taken to have one mean free path λ, which isn't calculated. Correlations that make electrons heavier are left out. The figures below failed a check, so they are only a guide, and aren't given as values.", "The plasma frequency is 0.26 eV in the ab plane and 0.19 along c, with a root mean square of 0.24. The root-mean-square velocity is 3.43 × 10⁵ m/s. On their own k-mesh, these sums have 0.005 states per eV and atom at the Fermi level.", "The resistivity times λ is 3100 × 10⁻¹⁶ Ω m² in the ab plane and 5700 along c, with a harmonic mean of 3700. A product of over 999 isn't given as a value, since it is only rough, and the k-mesh's noise can make it far too low.", "With under 0.02 states per eV and atom at the Fermi level the sums are unsure, since the k-meshes may miss or misjudge such small pockets of carriers. The valence and conduction bands overlap by next to nothing, if at all, so the number of carriers depends strongly on the temperature.", "A plasma frequency under 0.2 eV may be mostly the k-mesh's noise."]}, "run_times": {"this_property": ["r²SCAN+rVV10 single point with band energies (8 atoms, 200 k-points, bands at 46 k-points): 21 s on 4 vCPUs (AMD EPYC).", "r²SCAN+rVV10 single point with band energies, 12 runs (8 atoms, 200 k-points): from 15 s (bands at 100 k-points) to 89 s (bands at 1,547 k-points) on 16 vCPUs (AMD EPYC), summing to 8.6 min.", "BoltzTraP2, band interpolation and Boltzmann transport, 5 runs (8 atoms, 4 bands): from 2 s (46 irreducible k-points) to 20 s (1,590 irreducible k-points) on 4 vCPUs (AMD EPYC), summing to 31 s.", "BoltzTraP2, band interpolation and Boltzmann transport (8 atoms, 4 bands, 4,641 irreducible k-points): 2.1 min on 32 vCPUs (AMD EPYC).", "Together these used 3.5 vCPU-hours."]}}